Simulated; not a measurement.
{"formula": "Hg3CdS4", "space_group": "I-42m", "property": "core-level shift in X-ray photoemission", "of": {"line": "Cd 3d", "reference": "cadmium, in space group 194"}, "method": {"name": "r²SCAN without spin–orbit coupling, with a core electron taken out of one atom in a supercell of 64 atoms, and the valence electrons relaxed (ΔSCF). Our own script subtracts the reference crystal's result", "program": "VASP 6.6.1, with our DFT code and pydefect 0.10.1 for a charged supercell's images", "known_error": "In our tests on 31 lines of mostly covalent crystals with a gap and no oxygen or halogen, it missed the measured shifts by 0.3 eV on average, usually too high, and by about 0.9 in diamond, AlN and ZnS, while in ionic oxides most shifts were about 1 eV too high."}, "notes": ["The hole leaves the supercell charged. The screening part includes a correction of +0.18 eV for its periodic images, with the electrons' permittivity of 9.5 to 9.6 that our DFT code gives in r²SCAN.", "Counted from the valence band's top, as the known error's measurements of such crystals are too, a shift tells as much of that top as of the atom's charge. Counted from the Fermi level, as most spectra are, the line would lie higher by up to that top's real distance from the conduction band. The top is r²SCAN's, whose error differs between kinds of state, so a small shift between two crystals with unlike tops may be the functional's.", "A positive shift is a higher binding energy than the reference's. The initial-state part is from the level's depth in the ground state, and the screening part is positive where the hole is screened less well than in the reference. Satellites, vibrations and surfaces are left out.", "The level's depth is from the crystal's own cell, and the screening part from two runs of the supercell with the same settings, with the hole and without. There the hole's atom is a species of its own, and the others may have softer PAW files.", "The reference was calculated at its measured structure.", "The remaining notes are on the crystal's structure and ground state.", "The ground state's two gaps alone don't show whether spin–orbit coupling has inverted the bands."], "caution": "The crystal's structure or ground state is in some doubt; see the notes after the results.", "values": {"binding_energy_from_the_valence_band_top_eV": 404.19, "binding_energy_shift_eV": -1.01, "initial_state_part_eV": -1.92, "screening_part_eV": 0.91, "counted_from": "the valence band's top", "reference_counted_from": "the Fermi level"}, "structure": {"cell": {"a": 5.883, "c": 11.767}, "sites": [["Hg", "2a", 0, 0, 0], ["Hg", "4d", 0, 0.5, 0.25], ["Cd", "2b", 0, 0, 0.5], ["S", "8i", 0.2484, 0.2484, 0.3758]], "relaxed_in": "r²SCAN+rVV10", "starting_structure": "a calculated one from the Alexandria database"}, "ground_state": {"method": "r²SCAN+rVV10", "program": "our DFT code", "energy_above_hull_meV_per_atom": 35, "magnetic_order": "none"}, "notes_on_the_results": {"notes": ["The remaining notes are on the crystal's structure and ground state.", "In r²SCAN+rVV10, a gap as narrow as this crystal's is often half the real one, or less."]}, "run_times": {"this_property": ["Our DFT code, r²SCAN DFPT permittivity and Born charges with their ground state (8 atoms, 147 k-points, 9×9×9 k-mesh for the density and further k-points of its own for the field's response): 63 s on 16 vCPUs (AMD EPYC).", "pydefect, image-charge correction: 2 s on 4 vCPUs (Intel Xeon).", "Its runs, timed or not, include those on its reference."]}}